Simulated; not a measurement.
{"formula": "La6SiBi2Te3", "space_group": "C2/m", "property": "plasma frequency and Fermi velocity", "method": {"name": "r²SCAN+rVV10", "program": "The DFT code and BoltzTraP2 26.3.1", "known_error": "In our tests on 28 metals, its plasma frequencies missed the measured ones by 13% in the median and were mostly too high, most of all in the magnets Fe and FeSn, at 1.7 and 2.6 times the measured."}, "notes": ["BoltzTraP2 interpolated the bands from 1132 irreducible k-points. The sums over the Fermi surface are at 300 K, without spin–orbit coupling. The plasma frequency is Drude's, unscreened. All electrons are taken to have one mean free path λ, which isn't calculated. Correlations that make electrons heavier are left out."], "structure": {"cell": {"a": 19.999, "b": 4.576, "c": 9.213, "beta": 103.16}, "sites": [["La", "4i", 0.1565, 0, 0.0794], ["La", "4i", 0.1662, 0, 0.5823], ["La", "4i", 0.4993, 0, 0.2268], ["Si", "2a", 0, 0, 0], ["Bi", "4i", 0.3334, 0, 0.6657], ["Te", "2c", 0, 0, 0.5], ["Te", "4i", 0.3301, 0, 0.165]], "relaxed_in": "r²SCAN+rVV10", "starting_structure": "a calculated one from the Alexandria database"}, "values": {"plasma_frequency_eV": 3.08, "rms_fermi_velocity_1e5_m_per_s": 5.77, "resistivity_times_mean_free_path_1e-16_ohm_m2": 30.6, "lowest_plasma_frequency_eV": 2.94, "highest_plasma_frequency_eV": 3.24, "resistivity_times_mean_free_path_along_best_axis_1e-16_ohm_m2": 28.3, "resistivity_times_mean_free_path_along_worst_axis_1e-16_ohm_m2": 33.2}, "ground_state": {"method": "r²SCAN+rVV10", "program": "dft", "energy_above_hull_meV_per_atom": 14, "magnetic_order": "none"}, "notes_on_the_results": {"notes": ["The plasma frequency is 3.24 eV along b, 3.05 along a and 2.94 normal to the ab plane, with a root mean square of 3.08. On their own k-mesh, these sums have 0.37 states per eV and atom at the Fermi level.", "The resistivity times λ is 28.3 × 10⁻¹⁶ Ω m² along b, 30.6 at 4° from the normal to the bc plane and 33.2 at 4° from c, with a harmonic mean of 30.6."]}, "run_times": {"this_property": ["r²SCAN+rVV10 single point with band energies, 7 runs (12 atoms, 135 k-points): from 19 s (bands at 58 k-points) to 52 s (bands at 1,132 k-points) on 16 vCPUs (AMD EPYC), summing to 4.2 min.", "BoltzTraP2, band interpolation and Boltzmann transport, 4 runs (12 atoms, 4 bands): from 3 s (58 irreducible k-points) to 10 s (1,132 irreducible k-points) on 4 vCPUs (AMD EPYC), summing to 21 s.", "Together these used 69 vCPU-minutes."]}}